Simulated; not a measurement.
{"formula": "Ca4ZnGa", "space_group": "P4/mmm", "property": "relaxed structure and formation energy", "method": {"name": "r²SCAN", "program": "dft", "known_error": "On alloys and other crystals with few anions or none in our tests, it missed measured formation enthalpies by 0.05 eV per atom and volumes by 1.5% on average. Its competing phases and elements may have used any of our builds. Put on one zero, their energies agreed within 0.13 meV per atom in nine of ten, but about one magnetic run in fifty ended in another state."}, "notes": ["A learned potential took the relaxation's first steps, and DFT finished it. No distortion of lower symmetry was looked for, except any that an order of spins or orbitals brings, so the crystal may be unstable against one.", "The hull is built from a list of measured and predicted phases of these elements, in the same method. Most of those were relaxed by a learned potential and then loosely by DFT, which in a few left the potential's cell as it was.", "The states at the Fermi level are averaged over about 0.1 eV.", "A label such as Ca1 counts that element's sites, in the structure's order.", "The formation energy is relative to fcc Ca, hcp Zn and α-Ga.", "Our list of phases has no other structure of this formula, so none was compared."], "caution": "Some of these results are doubtful; see the notes after them.", "values": {"formation_energy_eV_per_atom": -0.265, "energy_above_hull_meV_per_atom": 33, "cohesive_energy_eV_per_atom": 2.37, "band_gap_eV": 0.0, "states_at_fermi_level_per_eV_per_atom": 0.7, "unenhanced_sommerfeld_coefficient_mJ_per_K2_per_mol_of_atoms": 1.65, "density_g_per_cm3": 2.71, "volume_Å3_per_atom": 30.21, "magnetic_order": "ferromagnetic", "kind_of_order_is_decided_in_this_method": false, "net_moment_μB_per_formula_unit": 0.46, "dimensions_of_bonding": 3, "is_polar": false, "nearest_neighbours_Å": {"Ca–Ga": 3.15, "Ca–Zn": 3.15}, "neighbours": {"Ca1": "4 Ga at 3.15 Å and 9 Ca (1 at 3.56, 4 at 3.68 and 4 at 4.07 Å)", "Ca2": "4 Zn at 3.15 Å and 9 Ca (1 at 3.56, 4 at 3.68 and 4 at 4.07 Å)", "Zn": "8 Ca at 3.15 Å [cube]", "Ga": "8 Ca at 3.15 Å [cube]"}, "shortest_distances_of_other_pairs_Å": {"Zn–Zn": 3.68, "Ga–Ga": 3.68}, "lowest_mixture_of_other_formulas": [{"formula": "Ca28Ga11", "space_group": "Imm2", "share_of_atoms": 0.591, "formation_energy_eV_per_atom": -0.362, "structure_is_from": "the Materials Project"}, {"formula": "Ca5Zn3", "space_group": "I4/mcm", "share_of_atoms": 0.303, "formation_energy_eV_per_atom": -0.191, "structure_is_from": "the Materials Project"}, {"formula": "CaZn", "space_group": "Pnma", "share_of_atoms": 0.106, "formation_energy_eV_per_atom": -0.252, "structure_is_by_analogy": true}], "energy_above_that_mixture_meV_per_atom": 33}, "structure": {"cell": {"a": 3.683, "c": 13.361}, "sites": [["Ca", "2g", 0, 0, 0.367], ["Ca", "2h", 0.5, 0.5, 0.1331], ["Zn", "1a", 0, 0, 0], ["Ga", "1d", 0.5, 0.5, 0.5]], "relaxed_in": "r²SCAN", "before_relaxation": {"source": "a calculated one from the Alexandria database", "space_group": "P4/mmm", "cell": {"a": 3.698, "c": 13.311}, "sites": [["Ca", "2g", 0, 0, 0.3653], ["Ca", "2h", 0.5, 0.5, 0.1353], ["Zn", "1a", 0, 0, 0], ["Ga", "1d", 0.5, 0.5, 0.5]]}}, "notes_on_the_results": {"notes": ["The relaxed crystal is itself among the listed phases, one from Alexandria.", "The magnetic order is undecided, since the lowest states are too close to rank with confidence. DFT often gives a metal weak moments that the real one lacks, so this one's may not be real."]}, "run_times": {"relaxation_and_ground_state": ["The learned potential PET-MAD, first guess at the structure, which DFT may not use (6 atoms): 16 s on 4 vCPUs (AMD EPYC).", "r²SCAN single point, 10 runs: from 5 s (6 atoms, 196 k-points, light settings) to 26 s (12 atoms, 100 k-points, spin-polarised, light settings) on 4 vCPUs (AMD EPYC), summing to 2.9 min.", "r²SCAN relaxation (6 atoms, 196 k-points, 5 steps): 15 s on 4 vCPUs (AMD EPYC).", "r²SCAN relaxation, 2 runs (6 atoms, 484 k-points): 10 s (4 steps) and 25 s (spin-polarised, 5 steps) on 16 vCPUs (AMD EPYC).", "r²SCAN single point with band energies (6 atoms, 484 k-points, bands at 141 k-points, spin-polarised): 16 s on 16 vCPUs (AMD EPYC).", "Together these used 27 vCPU-minutes."]}}